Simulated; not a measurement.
{"formula": "MnFe2O4", "space_group": "Fd-3m", "property": "shifts of the vibrations at Γ with pressure", "method": {"name": "harmonic modes at Γ, from force constants by displacements in r²SCAN+U, in cells with 2% less and more volume, with the shape and atoms relaxed, in the same magnetic order", "program": "The DFT code, with our own scripts for the modes and their slopes", "known_error": "We haven't tested a magnet's slopes against measurement, but in 14 insulators without moments, half of 62 measured slopes, all under 10 cm⁻¹ per GPa, were met within 0.4."}, "notes": ["A Grüneisen parameter is −d ln ν/d ln V, and a slope is that times the frequency over the bulk modulus, both at zero pressure and 0 K.", "In our tests, two codes' Grüneisen parameters differed by up to 0.15 for lines above 170 cm⁻¹, and mostly by up to 0.4 for those from 90 to 150, and none under 90 was compared. For a line near 90 cm⁻¹ that pressure softens fast, they were −5.9 and −4.4.", "Polar modes are taken at their transverse frequencies.", "The remaining notes are on the crystal's structure and ground state.", "In our tests on oxides, the gap in r²SCAN with a U missed measured ones by 0.5 eV on average, and was about as often too wide as too narrow.", "r²SCAN+U can choose the wrong magnetic order, or give one to a crystal that really has none."], "structure": {"origin_choice": 2, "cell": {"a": 8.533}, "sites": [["Mn", "8a", 0.125, 0.125, 0.125], ["Fe", "16d", 0.5, 0.5, 0.5], ["O", "32e", 0.2613, 0.2613, 0.2613]], "relaxed_in": "r²SCAN+U (U = 1.7 eV on Mn and 2.5 eV on Fe)", "starting_structure": "a calculated one from the Materials Project"}, "values": {"highest_mode_slope_cm-1_per_GPa": 4.2, "highest_mode_gruneisen_parameter": 1.15, "least_gruneisen_parameter_of_modes_from_50_cm-1": -0.3, "modes": [{"frequency_cm-1": 128, "symmetry": "T2u", "allowed_in": "neither Raman nor infrared", "gruneisen_parameter": -0.3, "slope_cm-1_per_GPa": -0.2, "kinetic_energy_and_motion": "Fe 92%"}, {"frequency_cm-1": 179, "symmetry": "T1u", "allowed_in": "infrared", "gruneisen_parameter": 0.56, "slope_cm-1_per_GPa": 0.6, "kinetic_energy_and_motion": "Mn 48%, Fe 43%"}, {"frequency_cm-1": 192, "symmetry": "T2g", "allowed_in": "Raman", "gruneisen_parameter": 0.94, "slope_cm-1_per_GPa": 1.0, "kinetic_energy_and_motion": "Mn 90%"}, {"frequency_cm-1": 213, "symmetry": "Eu", "allowed_in": "neither Raman nor infrared", "gruneisen_parameter": 1.43, "slope_cm-1_per_GPa": 1.8, "kinetic_energy_and_motion": "Fe 100%"}, {"frequency_cm-1": 305, "symmetry": "T1u", "allowed_in": "infrared", "gruneisen_parameter": 2.17, "slope_cm-1_per_GPa": 3.8, "kinetic_energy_and_motion": "O 50%, Fe 37%; stretches Fe–O"}, {"frequency_cm-1": 315, "symmetry": "T1g", "allowed_in": "neither Raman nor infrared", "gruneisen_parameter": 1.51, "slope_cm-1_per_GPa": 2.8, "kinetic_energy_and_motion": "O 100%; stretches Fe–O"}, {"frequency_cm-1": 346, "symmetry": "Eg", "allowed_in": "Raman", "gruneisen_parameter": 1.24, "slope_cm-1_per_GPa": 2.5, "kinetic_energy_and_motion": "O 100%; stretches Fe–O"}, {"frequency_cm-1": 349, "symmetry": "T2u", "allowed_in": "neither Raman nor infrared", "gruneisen_parameter": 1.77, "slope_cm-1_per_GPa": 3.6, "kinetic_energy_and_motion": "O 92%; stretches Fe–O"}, {"frequency_cm-1": 356, "symmetry": "T1u", "allowed_in": "infrared", "gruneisen_parameter": 0.98, "slope_cm-1_per_GPa": 2.0, "kinetic_energy_and_motion": "Fe 62%, O 27%"}, {"frequency_cm-1": 412, "symmetry": "A2u", "allowed_in": "neither Raman nor infrared", "gruneisen_parameter": 0.83, "slope_cm-1_per_GPa": 2.0, "kinetic_energy_and_motion": "Fe 97%"}, {"frequency_cm-1": 459, "symmetry": "T2g", "allowed_in": "Raman", "gruneisen_parameter": 1.82, "slope_cm-1_per_GPa": 4.9, "kinetic_energy_and_motion": "O 92%"}, {"frequency_cm-1": 464, "symmetry": "Eu", "allowed_in": "neither Raman nor infrared", "gruneisen_parameter": 1.02, "slope_cm-1_per_GPa": 2.8, "kinetic_energy_and_motion": "O 100%; stretches Fe–O"}, {"frequency_cm-1": 523, "symmetry": "T1u", "allowed_in": "infrared", "gruneisen_parameter": 1.95, "slope_cm-1_per_GPa": 5.9, "kinetic_energy_and_motion": "O 86%; stretches Fe–O and Mn–O"}, {"frequency_cm-1": 561, "symmetry": "T2g", "allowed_in": "Raman", "gruneisen_parameter": 1.24, "slope_cm-1_per_GPa": 4.0, "kinetic_energy_and_motion": "O 98%; stretches Fe–O"}, {"frequency_cm-1": 614, "symmetry": "A2u", "allowed_in": "neither Raman nor infrared", "gruneisen_parameter": 1.36, "slope_cm-1_per_GPa": 4.8, "kinetic_energy_and_motion": "O 97%; stretches Fe–O and Mn–O"}, {"frequency_cm-1": 633, "symmetry": "A1g", "allowed_in": "Raman", "gruneisen_parameter": 1.15, "slope_cm-1_per_GPa": 4.2, "kinetic_energy_and_motion": "O 100%; stretches Mn–O and Fe–O"}], "bulk_modulus_GPa": 172}, "measured": ["Measured: bulk modulus 185 GPa (spinel)."], "ground_state": {"method": "r²SCAN+U", "program": "dft", "energy_above_hull_meV_per_atom": 0, "magnetic_order": "ferrimagnetic"}, "notes_on_the_results": {"notes": ["A separate calculation of its harmonic spectrum, by frozen waves, found no imaginary mode at its own wavevectors."]}, "run_times": {"this_property": ["r²SCAN+U relaxation in a fixed cell, 3 runs (14 atoms, 6×6×6 k-mesh, spin-polarised): from 6 s (1 step) to 11 s (3 steps) on 16 vCPUs (AMD EPYC), summing to 25 s.", "r²SCAN+U finite-difference Γ-point phonons with their ground state, 3 runs (14 atoms, 5×5×5 k-mesh, spin-polarised): 41 to 68 s each on 16 vCPUs (AMD EPYC), summing to 2.6 min.", "Together these used 48 vCPU-minutes."]}}